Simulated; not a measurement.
{"title": "Ge dissolved in Nb₂N", "series": ["Ge in conducting nitrides, between the sites", "Ge in conducting nitrides, on a metal's site", "Ge in conducting nitrides, on a non-metal's site", "Guests in Nb₂N, between the sites", "Guests in Nb₂N, on the N site", "Guests in Nb₂N, on the Nb site"], "method": "Plane-wave PAW DFT in our DFT code, in a neutral periodic cell of the ideal crystal, of fixed size, at 0 K, with no zero-point energy or spin–orbit coupling. The learned potentials PET-MAD-S 1.6 and PET-OMat-S 1.0 proposed starting structures, and give none of the values. r²SCAN relaxed them with quicker settings: a 2×2×2 k-mesh, a smearing of 0.2 eV, coarser grids, larger cores for a host's late metals, and plane waves that fade out around 390 eV. r²SCAN's energies are single points at those structures, on a 6×6×6 mesh (interpolated from a coarser one) with that cutoff at 510 eV and a search for lower electronic and magnetic states, and are extrapolated from a smearing of 0.1 eV to none. PBEsol, RPBE and optB86b-vdW gave single points on the coarse mesh, with spin only where r²SCAN has moments and with those structures stretched to each one's own lattice, and take r²SCAN's correction for the mesh. As a second code, VASP repeated r²SCAN's single points on the coarse mesh, at 600 eV and with its own PAW datasets, and takes the same correction. It's left out where its run seems to have lost the guest's moment, or didn't converge.", "definitions": "A solution energy is that of putting one guest atom in the crystal, and is positive where that costs energy. The guest comes from diamond-cubic Ge. A removed host atom goes to a reservoir at either of two limits. Each is where the host meets that pure element (body-centred cubic Nb; N₂ gas) or, if that comes first, where the other element's vacancies cost nothing. Each method has its own limits, which are named as in r²SCAN. These are outer bounds, which ignore antisites, the host's other compounds and any that the guest would form. A relaxation volume is by how much the defect would swell the crystal at a fixed shape (which the bulk modulus also assumes), from the cell's pressure. The strain energy is roughly what that swelling would take off the solution energy, and hasn't been taken off. A route's highest saddle includes the making of any vacancy, and so is its activation energy in equilibrium, along its easiest direction. Routes and sites that aren't listed aren't compared, and may be lower.", "known_errors": "These solution energies haven't been checked against measurements. Interstitials' barriers in compounds haven't been checked against measurements. In compounds, activation energies were on average 51% off the measured ones, and 9 of 10 were too high. That misses our mark for the values. In tests, a final mesh 1.6 times as dense moved 9 solution energies by 0.03 eV on average (0.9% of their size, and 0.06 eV at most). Cells of twice the size moved 15 solution energies by 0.05 eV on average (1.4% of their size, and 0.19 eV at most). VASP in our DFT code's place moved 9 solution energies by 0.01 eV on average (0.3% of their size, and 0.03 eV at most).", "doubts": ["Some of these results are doubtful; see the notes after them."], "host": {"name": "Nb₂N", "structure": "ε-Fe₂N type, a hexagonal metal with half its octahedral holes filled", "space_group": "P-31m (162)", "r²SCAN lattice constants, Å": [5.304, 5.304, 4.977], "r²SCAN bulk modulus, GPa": 270, "supercell": "108 sites, at least 11.72 Å from their images", "formation energy, eV per atom": {"r²SCAN": -1.05, "PBEsol": -1.07, "RPBE": -0.81, "optB86b-vdW": -1.05, "r²SCAN in VASP": -1.06}, "r²SCAN mean Bader charges, e": {"Nb": 0.89, "N": -1.78}, "r²SCAN chemical potentials, in eV from the pure elements'": {"Nb-rich": {"Nb": 0.0, "N": -3.15}, "N-rich": {"Nb": -1.58, "N": 0.0}}}, "sites": {"on the Nb site": {"solution energy, eV": {"against pure Nb": {"r²SCAN": 3.12, "PBEsol": 2.86, "RPBE": 2.82, "optB86b-vdW": 2.9, "r²SCAN in VASP": 3.12}, "Nb-rich": {"r²SCAN": 3.12, "PBEsol": 2.86, "RPBE": 2.82, "optB86b-vdW": 2.9, "r²SCAN in VASP": 3.12}, "N-rich": {"r²SCAN": 1.54, "PBEsol": 1.25, "RPBE": 1.6, "optB86b-vdW": 1.32, "r²SCAN in VASP": 1.53}}, "agreement": "r²SCAN, PBEsol, RPBE and optB86b-vdW put its value against pure Nb from 2.82 to 3.12 eV, a spread of 10% of r²SCAN's value.", "in r²SCAN": {"guest's nearest atoms' distances, Å": {"N": [2.21, 2.48, 2.48], "Nb": [2.82, 2.87, 2.87]}, "guest's Bader charge, e": -0.25, "guest's Bader volume, Å³": 17.3, "guest's moment, μB": 0.0, "relaxation volume, Å³": 0.8, "those distances in the perfect crystal, Å": {"N": [2.16, 2.17, 2.17]}, "guest's distance from the site, Å": 0.22, "largest move of a host atom, Å": 0.21, "strain energy of the fixed cell, eV": 0.0, "atoms around the guest (x y z from it, Å)": "N -0.94 1.63 1.16; N 1.92 -0.04 -1.56; N -0.93 -1.69 -1.56; Nb 0.88 -1.52 2.20; Nb 0.90 1.52 2.26; Nb -1.77 -0.02 2.26; Nb 0.01 2.99 -0.20; Nb -2.60 1.48 -0.20; Nb 2.66 1.47 -0.22; Nb -2.61 -1.57 -0.22; Nb 2.66 -1.54 -0.25; Nb 0.00 -3.07 -0.25; Nb 0.92 1.44 -2.69; Nb -1.70 -0.08 -2.69; Nb 0.92 -1.60 -2.69"}}, "on the N site": {"solution energy, eV": {"against pure N": {"r²SCAN": 5.43, "PBEsol": 5.66, "RPBE": 4.87, "optB86b-vdW": 5.6, "r²SCAN in VASP": 5.46}, "Nb-rich": {"r²SCAN": 2.28, "PBEsol": 2.45, "RPBE": 2.43, "optB86b-vdW": 2.45, "r²SCAN in VASP": 2.28}, "N-rich": {"r²SCAN": 5.43, "PBEsol": 5.66, "RPBE": 4.87, "optB86b-vdW": 5.6, "r²SCAN in VASP": 5.46}}, "agreement": "r²SCAN, PBEsol, RPBE and optB86b-vdW put its value against pure N from 4.87 to 5.66 eV, a spread of 15% of r²SCAN's value.", "in r²SCAN": {"guest's nearest atoms' distances, Å": {"Nb": [2.41, 2.41, 2.41, 2.41, 2.41, 2.41], "N": [3.13]}, "guest's Bader charge, e": -1.35, "guest's Bader volume, Å³": 17.7, "guest's moment, μB": 0.0, "relaxation volume, Å³": 16.6, "those distances in the perfect crystal, Å": {"Nb": [2.17, 2.17, 2.17, 2.17, 2.17, 2.17]}, "guest's distance from the site, Å": 0.0, "largest move of a host atom, Å": 0.28, "strain energy of the fixed cell, eV": 0.16, "atoms around the guest (x y z from it, Å)": "Nb -1.10 1.62 -1.40; Nb 1.96 0.14 -1.40; Nb -1.96 0.14 1.40; Nb 1.10 1.62 1.40; Nb 0.85 -1.77 1.40; Nb -0.85 -1.77 -1.40; N -2.71 1.57 0.00; N 2.71 1.57 0.00; N 0.00 -3.14 0.00", "each Wyckoff site's energy over the lowest, with the quicker settings, eV": [["1a", 0.62], ["2d", 0.0]]}}, "added, as an interstitial": {"solution energy, eV": {"r²SCAN": 4.06, "PBEsol": 4.12, "RPBE": 4.15, "optB86b-vdW": 4.05, "r²SCAN in VASP": 4.07}, "agreement": "r²SCAN, PBEsol, RPBE and optB86b-vdW put it from 4.05 to 4.15 eV, a spread of 2% of r²SCAN's value.", "in r²SCAN": {"form": "The guest is on a site of N, 0.27 Å from its centre. An atom of N (2.8 Å from the guest) lies off the sites, 2.16 Å from an atom of Nb.", "guest's nearest atoms' distances, Å": {"Nb": [2.38, 2.38, 2.38, 2.45, 2.45, 2.45], "N": [2.76]}, "guest's Bader charge, e": -1.21, "guest's Bader volume, Å³": 17.1, "guest's moment, μB": 0.0, "relaxation volume, Å³": 19.1, "atoms around the guest (x y z from it, Å)": "Nb 2.04 -0.19 -1.21; Nb -1.19 -1.67 -1.21; Nb -0.85 1.86 -1.21; Nb 1.02 -1.56 1.59; Nb -1.86 -0.10 1.59; Nb 0.84 1.66 1.59; N 0.00 0.00 2.76; N -2.73 -1.55 0.28; N 2.71 -1.58 0.28; N 0.02 3.14 0.28", "strain energy of the fixed cell, eV": 0.21}}}, "compared": {"Nb-rich": {"lowest of these sites": {"r²SCAN": "N site", "PBEsol": "N site", "RPBE": "N site", "optB86b-vdW": "N site", "r²SCAN in VASP": "N site"}, "each route's highest saddle over the guest on its lowest site, eV": {"as an interstitial": {"r²SCAN": 3.84, "PBEsol": 3.55, "RPBE": 3.6, "optB86b-vdW": 3.43, "r²SCAN in VASP": 3.85}, "by Nb vacancies": {"r²SCAN": 6.14, "PBEsol": 6.15, "RPBE": 5.38, "optB86b-vdW": 5.93, "r²SCAN in VASP": 6.15}}, "lowest of these routes": {"r²SCAN": "as an interstitial", "PBEsol": "as an interstitial", "RPBE": "as an interstitial", "optB86b-vdW": "as an interstitial", "r²SCAN in VASP": "as an interstitial"}}, "N-rich": {"lowest of these sites": {"r²SCAN": "Nb site", "PBEsol": "Nb site", "RPBE": "Nb site", "optB86b-vdW": "Nb site", "r²SCAN in VASP": "Nb site"}, "each route's highest saddle over the guest on its lowest site, eV": {"as an interstitial": {"r²SCAN": 4.58, "PBEsol": 4.75, "RPBE": 4.43, "optB86b-vdW": 4.55, "r²SCAN in VASP": 4.6}, "by Nb vacancies": {"r²SCAN": 3.73, "PBEsol": 4.13, "RPBE": 3.78, "optB86b-vdW": 3.91, "r²SCAN in VASP": 3.72}}, "lowest of these routes": {"r²SCAN": "by Nb vacancies", "PBEsol": "by Nb vacancies", "RPBE": "by Nb vacancies", "optB86b-vdW": "by Nb vacancies", "r²SCAN in VASP": "by Nb vacancies"}}}, "notes_on_the_results": {"doubts": ["With the quicker settings r²SCAN also found a structure 0.27 eV under the lowest interstitial, in which the defect has come apart or disordered the host. It isn't counted.", "The route as an interstitial has doubts, which its own record lists."]}, "run_times": ["r²SCAN relaxation of the perfect supercell, in our DFT code (108 atoms): 61 s on 16 vCPUs (AMD EPYC).", "r²SCAN single points at the full cutoff, on the fine mesh with a search for lower electronic states, and on the coarse mesh, in our DFT code (108 atoms): 679 s on 16 vCPUs (AMD EPYC).", "single points in PBEsol, RPBE, optB86b-vdW, in our DFT code (108 atoms): 146 s on 8 vCPUs (AMD EPYC).", "relaxations of a reference crystal or molecule in each functional, in our DFT code, 8 runs (1 to 9 atoms): 7 to 87 s each on 8 vCPUs (AMD EPYC).", "a search for single sites' forms with the learned potential PET-OMat-S 1.0, which only proposes structures, 2 runs (108 atoms): 73 to 160 s each on 4 vCPUs (AMD EPYC).", "r²SCAN relaxations of one site, in our DFT code, 2 runs (108 atoms): 107 to 186 s each on 8 vCPUs (AMD EPYC 9755, Intel Xeon 6975P-C).", "r²SCAN single points at the full cutoff, on the fine mesh with a search for lower electronic states, and on the coarse mesh, in our DFT code, 6 runs (108 to 109 atoms): 32 to 40 s each on one H100.", "single points in PBEsol, RPBE, optB86b-vdW, in our DFT code, 3 runs (108 to 109 atoms): 10 to 23 s each on one H100.", "a search for forms and paths with the learned potential PET-OMat-S 1.0, which only proposes structures, 2 runs (109 atoms): 1,369 to 1,445 s each on 8 vCPUs (AMD EPYC).", "a stretch of the search for the lowest path, which is many r²SCAN relaxations and elastic bands, in our DFT code (109 atoms): 142 s on one H100."]}